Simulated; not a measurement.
{"formula": "Hg2IBr", "space_group": "I4mm", "property": "effective masses", "method": {"name": "r²SCAN+rVV10 without spin–orbit coupling or phonons, as the bare bands' conductivity masses, averaged over each edge's carriers at 300 K", "program": "The DFT code and BoltzTraP2 26.3.1", "known_error": "We have no test on crystals of molecules, whose masses depend strongly on the functional, and whose real carriers often hop as small polarons."}, "notes": ["A carrier's mass is the harmonic mean over directions.", "The distance to the next band is the least at one k-point, among the states within 0.1 eV of the edge.", "Spin–orbit coupling on its heavy atoms can change the masses markedly.", "Coordinates of k are in the reciprocal axes of the conventional cell.", "The remaining notes are on the crystal's structure and ground state.", "With spin–orbit coupling a gap in r²SCAN+rVV10 is usually too narrow, so it needn't be nearer the real one than the gap without."], "caution": "The crystal's structure or ground state is in some doubt; see the notes after the results.", "structure": {"cell": {"a": 4.766, "c": 11.489}, "sites": [["Hg", "2a", 0, 0, 0], ["Hg", "2a", 0, 0, 0.2259], ["I", "2a", 0, 0, 0.4644], ["Br", "2a", 0, 0, 0.7732]], "relaxed_in": "r²SCAN+rVV10", "starting_structure": "a calculated one from the Open Quantum Materials Database"}, "values": {"electron_mass_mₑ": 0.27, "electron_masses_by_direction_mₑ": {"in the ab plane": 0.82, "along c": 0.12}, "electron_density_of_states_mass_mₑ": 0.67, "effective_density_of_conduction_states_at_300_K_per_cm3": 1.4e+19, "conduction_bottom_at": "near k = (0.01, 0, 0.61)", "distance_to_the_next_conduction_band_eV": 3.77, "hole_mass_mₑ": 0.87, "hole_masses_by_direction_mₑ": {"in the ab plane": 0.67, "along c": 2.1}, "hole_density_of_states_mass_mₑ": 2.3, "effective_density_of_valence_states_at_300_K_per_cm3": 8.6e+19, "valence_top_at": "near k = (0.46, 0, 0)", "distance_to_the_next_valence_band_eV": 0.51}, "ground_state": {"method": "r²SCAN+rVV10", "program": "dft", "energy_above_hull_meV_per_atom": 4, "magnetic_order": "none"}, "notes_on_the_results": {"notes": ["The remaining notes are on the crystal's structure and ground state.", "In our tests on crystals of molecules, so narrow a gap in r²SCAN+rVV10 was typically 25 to 40% narrower than HSE06's, which may itself be too narrow."]}, "run_times": {"this_property": ["r²SCAN+rVV10 single point with band energies, 5 runs (4 atoms, 75 k-points): from 8 s (bands at 2 k-points) to 31 s (bands at 239 k-points) on 4 vCPUs (Intel Xeon), summing to 1.7 min.", "r²SCAN+rVV10 single point with band energies, 2 runs (4 atoms, 75 k-points, bands at 320 k-points): 10 to 15 s each on 16 vCPUs (Intel Xeon).", "BoltzTraP2, band interpolation and Boltzmann transport (4 atoms, 2 bands, 737 irreducible k-points): 23 s on 4 vCPUs (Intel Xeon).", "Together these used 15 vCPU-minutes."]}}